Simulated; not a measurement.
{"formula": "MgZn2N2", "space_group": "P-3m1", "property": "point defect", "of": {"defect": "Zn vacancy"}, "method": {"name": "HSE06 supercell at one k-point, with the atoms held where r²SCAN left them after a search in PBEsol, and corrected for its size", "program": "VASP 6.6.1, with our DFT code for the band gap and the permittivities, and pydefect 0.10.1 for the correction"}, "notes": ["Charges from +4 to −2 were calculated, in a supercell of 90 atoms whose images lie 9.9 Å apart. There, at one mean-value k-point, away from Γ, VASP relaxed 31 defect structures with PBEsol, and then, with r²SCAN, the best at each charge that the defect held. A relaxation stops, often at its first step in the second functional, once it is predicted to gain under 4 meV more in the first or 8 meV in the second, and that gain is counted. One that runs out of steps may have up to 50 meV left. The size correction (after Kumagai and Oba) uses a static permittivity of 18 to 59 by axis.", "VASP then ran HSE06 on six of the defect's structures and on the perfect cell, with the atoms held. Those are the states that were stable in r²SCAN or might become so, and the hybrid hasn't tested any other charge. The valence-band top is the perfect cell's highest level, moved by r²SCAN's step from its k-point to the true top, and the gap of 1.5 eV is HSE06's by our DFT code.", "Only the nearest neighbours are listed, so longer bonds may be left out."], "caution": "Some of these results are doubtful; see the notes after them.", "structure": {"cell": {"a": 3.309, "c": 5.73}, "sites": [["Mg", "1a", 0, 0, 0], ["Zn", "2d", "1/3", "2/3", 0.3476], ["N", "2d", "1/3", "2/3", 0.7665]], "relaxed_in": "r²SCAN", "starting_structure": "a calculated one from the Alexandria database"}, "values": {"host_band_gap_eV": 1.45, "stable_charges": [4, -2], "transition_levels": [{"charges": "+4/-2", "above_valence_band_eV": 0.29, "below_conduction_band_eV": 1.16}]}, "ground_state": {"method": "r²SCAN", "program": "our DFT code", "energy_above_hull_meV_per_atom": 30, "magnetic_order": "none"}, "notes_on_the_results": {"notes": ["As the Fermi level rises through the gap, the defect's charge goes from +4 to −2. (+4/−2) lies 0.29 eV above the valence-band top and 1.16 eV below the conduction-band bottom. It takes more than one electron at once (negative U), and there the charge +3 lies 0.24 eV higher, +2 lies 0.18 eV higher, +1 lies 1.12 eV higher, 0 lies 0.50 eV higher by a hydrogen-like estimate and −1 lies 0.23 eV higher by a hydrogen-like estimate.", "Counting from the valence-band top, the study from r²SCAN's energies, in the same gap, has (+4/−2) at 0.29 eV.", "At a charge of −2, its 4 nearest N (at first 2.02 to 2.40 Å away) move about 0.1 Å outwards. At a charge of +4, one N atom nearby moves 2.1 Å, into the empty site, and then has 2 N at 1.34 Å.", "At a charge of +2, HSE06 leaves a force of 1.4 eV/Å, net of any in the perfect cell, on an atom of a localised state that misses being stable by 0.18 eV, so that state might gain up to some tenths of an eV by relaxing.", "At a charge of 0 or above, the vacancy's holes can bond the anions around it in many ways. So further starting structures brought those anions together, or moved one towards the empty site. The most promising new structures, if any, were also relaxed in r²SCAN, and count where it finds them clearly lower. A still lower one isn't ruled out. That near the valence-band top, and at so high a charge, (+4/−2) may not lie in the gap at all, given the error of the correction for the cell's size.", "The remaining notes are on the crystal's structure and ground state.", "At its size, the gap in r²SCAN is typically 20 to 40% too narrow, by our tests, and can be under half the real one."], "on_the_method": {"known_error": "This sort of defect wasn't checked systematically, but donors' levels deeper than 0.1 eV were 0.3 eV from measured ones on average, and anion vacancies' 0.5 eV."}}, "run_times": {"this_property": ["Our DFT code, r²SCAN single point (5 atoms, 196 k-points): 4 s on 4 vCPUs (AMD EPYC).", "Our DFT code, HSE06 single point (5 atoms, 320 k-points): 12 s on 16 vCPUs (AMD EPYC).", "Our DFT code, r²SCAN single point with band energies (5 atoms, 375 k-points, bands at 4 k-points): 5 s on 4 vCPUs (AMD EPYC).", "Our DFT code, r²SCAN DFPT Γ-point phonons, permittivity and Born charges with their ground state (5 atoms, 847 k-points, further k-points of its own for the field's response): 34 s on 4 vCPUs (Intel Xeon 6975P-C).", "pydefect, finite-size charge corrections, 39 runs: 2 to 4 s each on 4 vCPUs, summing to 94 s.", "Its runs, timed or not, include those on the perfect crystal, and the semilocal search for the defect's structures."]}}